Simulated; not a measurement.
{"formula": "Ti5Co6Cu", "space_group": "Immm", "property": "relaxed structure and formation energy", "method": {"name": "r²SCAN", "program": "dft", "known_error": "On magnetic metals in our tests, it missed measured formation enthalpies by 0.08 eV per atom and volumes by 2% on average. Its competing phases and elements may have used any of our builds. Put on one zero, their energies agreed within 0.13 meV per atom in nine of ten, but about one magnetic run in fifty ended in another state."}, "notes": ["A learned potential took the relaxation's first steps, and DFT finished it. No distortion of lower symmetry was looked for, except any that an order of spins or orbitals brings, so the crystal may be unstable against one.", "The hull is built from a list of measured and predicted phases of these elements, in the same method. Most of those were relaxed by a learned potential and then loosely by DFT, which in a few left the potential's cell as it was.", "In our tests the cohesive energies of 22 transition metals missed by 0.4 eV per atom on average, and a compound carries its elements' errors in proportion.", "The states at the Fermi level are averaged over about 0.1 eV.", "A label such as Ti1 counts that element's sites, in the structure's order.", "The formation energy is relative to ω-Ti (lower in r²SCAN than its usual form), ferromagnetic fcc Co (lower in r²SCAN than its usual form) and fcc Cu.", "Our list of phases has no other structure of this formula, so none was compared.", "r²SCAN puts the magnetic metals Cr, Fe and Co too low in energy beside many of their compounds, so one that has been made can seem unstable, most of all where that element is among its competing phases. In our tests, the formation energies of CoSb, Co₂P, Zr₂Co, HfCo₂, FeGe, FeSi and Cr₃Si lay about 0.1 to 0.2 eV per atom above measured ones, but those of Pt's alloys with Cr or Fe (CrPt₃, FePt, FePt₃ and Fe₃Pt) lay about as far below.", "r²SCAN can give a metal moments that are too large, or that the real one lacks, and can choose the wrong order."], "values": {"formation_energy_eV_per_atom": -0.315, "energy_above_hull_meV_per_atom": 25, "cohesive_energy_eV_per_atom": 4.95, "band_gap_eV": 0.0, "states_at_fermi_level_per_eV_per_atom": 0.4, "unenhanced_sommerfeld_coefficient_mJ_per_K2_per_mol_of_atoms": 0.95, "density_g_per_cm3": 7.11, "volume_Å3_per_atom": 12.77, "magnetic_order": "ferromagnetic", "kind_of_order_is_decided_in_this_method": true, "net_moment_μB_per_formula_unit": 3.12, "dimensions_of_bonding": 3, "is_polar": false, "nearest_neighbours_Å": {"Ti–Co": 2.49, "Co–Cu": 2.6}, "neighbours": {"Ti1": "8 Co (4 at 2.50 and 4 at 2.57 Å), 4 Ti at 2.96 Å and 2 Cu at 2.97 Å", "Ti2": "8 Co (2 at 2.49, 4 at 2.58 and 2 at 2.61 Å), 2 Cu at 2.83 Å and 4 Ti (2 at 2.97 and 2 at 3.01 Å)", "Ti3": "8 Co (2 at 2.51 and 6 at 2.53 Å) and 6 Ti (2 at 2.96, 2 at 2.97 and 2 at 3.01 Å)", "Co1": "6 Ti (2 at 2.49, 2 at 2.50 and 2 at 2.53 Å), 2 Cu at 2.60 Å and 5 Co (1 at 2.78 and 4 at 2.97 Å)", "Co2": "7 Ti at 2.51 to 2.61 Å, 1 Cu at 2.61 Å and 6 Co at 2.87 to 3.05 Å", "Cu": "8 Co (4 at 2.60 and 4 at 2.61 Å) and 6 Ti (4 at 2.83 and 2 at 2.97 Å)"}, "lowest_mixture_of_other_formulas": [{"formula": "TiCo", "space_group": "Pm-3m", "share_of_atoms": 0.833, "formation_energy_eV_per_atom": -0.408, "structure_is_from": "the Materials Project"}, {"formula": "Co", "share_of_atoms": 0.083}, {"formula": "Cu", "share_of_atoms": 0.083}], "energy_above_that_mixture_meV_per_atom": 25}, "structure": {"cell": {"a": 4.149, "b": 5.932, "c": 12.455}, "sites": [["Ti", "2a", 0, 0, 0], ["Ti", "4i", 0, 0, 0.3451], ["Ti", "4j", 0.5, 0, 0.1695], ["Co", "4h", 0, 0.2654, 0.5], ["Co", "8l", 0, 0.2432, 0.1705], ["Cu", "2d", 0.5, 0, 0.5]], "relaxed_in": "r²SCAN", "before_relaxation": {"source": "a calculated one from the Alexandria database", "space_group": "Immm", "cell": {"a": 4.13, "b": 5.994, "c": 12.375}, "sites": [["Ti", "2a", 0, 0, 0], ["Ti", "4i", 0, 0, 0.3477], ["Ti", "4j", 0.5, 0, 0.1715], ["Co", "4h", 0, 0.2704, 0.5], ["Co", "8l", 0, 0.2401, 0.171], ["Cu", "2d", 0.5, 0, 0.5]]}}, "notes_on_the_results": {"notes": ["The relaxed crystal is itself among the listed phases, one from Alexandria."]}, "run_times": {"relaxation_and_ground_state": ["The learned potential PET-OMat, first guess at the structure, which DFT may not use (12 atoms): 10 s on 4 vCPUs (AMD EPYC).", "r²SCAN single point, 3 runs (12 atoms, spin-polarised): from 25 s (64 k-points) to 58 s (192 k-points, light settings) on 4 vCPUs, summing to 2.1 min.", "r²SCAN relaxation (12 atoms, 243 k-points, spin-polarised, 6 steps): 77 s on 4 vCPUs (Intel Xeon 6975P-C).", "r²SCAN relaxation (24 atoms, 135 k-points, spin-polarised, 6 steps): 6 s on one H100 GPU.", "r²SCAN relaxation, 2 runs (24 atoms, spin-polarised): 61 s (162 k-points, 5 steps) and 64 s (135 k-points, 6 steps) on 16 vCPUs (AMD EPYC).", "r²SCAN single point, 19 runs: from 20 s (12 atoms, 240 k-points, spin-polarised, light settings) to 8.1 min (24 atoms, 288 k-points, spin-polarised) on 4 vCPUs, summing to 30 min.", "r²SCAN single point, 8 runs (spin-polarised): from 12 s (12 atoms, 192 k-points, light settings) to 54 s (24 atoms, 120 k-points, light settings) on 16 vCPUs, summing to 3.0 min.", "r²SCAN single point with band energies (12 atoms, 576 k-points, bands at 249 k-points, spin-polarised): 29 s on 16 vCPUs (AMD EPYC).", "Together these used 3.7 vCPU-hours and 6 s of an H100."]}}